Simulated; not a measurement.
{"formula": "Ra2YIrO6", "space_group": "Fm-3m", "property": "band gap", "method": {"name": "HSE06, without phonons or spin–orbit coupling", "program": "dft", "known_error": "In our one test on a magnet of a 4d or 5d metal HSE06's gap was about 2 eV wider than the measured one, and in 44 magnetic insulators of 3d metals it missed by 0.7 eV on average."}, "notes": ["The least direct gap is taken within one spin.", "HSE06's band edges were sought on its k-mesh, at points where the ground state's bands lie at or near their edges, and where its own levels pointed to a narrower gap. So a place that symmetry doesn't fix is usually taken from those bands, and is only rough.", "HSE06 with spin–orbit coupling isn't set up here for magnets.", "Spin–orbit coupling, which is left out, may change this gap.", "An atomic sphere holds only a third to three quarters of a 4d or 5d ion's spin.", "Coordinates of k are in the reciprocal axes of the conventional cell.", "The remaining notes are on the crystal's structure and ground state.", "Nearly all the compounds of Ra from which the hull is built are copies of like elements' compounds, so a missing competing phase is likelier than usual.", "Without a U, r²SCAN can turn an insulating oxide or halide with moments into a metal.", "The magnetic orders were compared without spin–orbit coupling, which is strong on Ir, and can change which is lowest.", "r²SCAN can give a metal moments that are too large, or that the real one lacks, and can choose the wrong order."], "caution": "Some of these results are doubtful; see the notes after them.", "values": {"band_gap_eV": 0.93, "gap_type": "indirect", "valence_top_at": "L", "conduction_bottom_at": "Γ", "least_direct_gap_eV": 1.15, "least_direct_gap_at": "near k = (0.44, 0.23, 0.19)", "band_gap_with_spin_orbit_eV": null, "sizes_of_the_largest_moments_within_atomic_spheres_μB": {"Ir": 0.93, "O": 0.1}}, "structure": {"cell": {"a": 8.441}, "sites": [["Ra", "8c", 0.25, 0.25, 0.25], ["Y", "4a", 0, 0, 0], ["Ir", "4b", 0.5, 0.5, 0.5], ["O", "24e", 0.2654, 0, 0]], "relaxed_in": "r²SCAN", "starting_structure": "a guess, made by putting other elements into another crystal's structure, with its cell estimated from like compounds, by learned potentials and a fit to DFT's volumes"}, "ground_state": {"method": "r²SCAN", "program": "dft", "energy_above_hull_meV_per_atom": 0, "band_gap_eV": 0.0, "band_gap_with_spin_orbit_eV": 0.0, "magnetic_order": "ferromagnetic"}, "notes_on_the_results": {"notes": ["Both edges belong to the minority spin.", "HSE06's state is the lower of two that were found with the d or f orbitals filled differently, by 21 meV per atom.", "HSE06 can hold up moments and open a false gap in a compound of a 4d or 5d metal that is really a metal, as many ruthenates and molybdates are.", "The structure was relaxed as a metal's, since r²SCAN leaves it no gap.", "The remaining notes are on the crystal's structure and ground state.", "The Ir ions lie on a symmetry axis and, by a rough count from the net moment, may have their d level partly filled. Uniform strains that split it led to no clearly lower state, but no run started from a Jahn–Teller distortion that alternates from ion to ion. So r²SCAN could have missed a gap that needs such a distortion, or an order of the orbitals or charges.", "By the formula's charges, its Ir has four 5d electrons, and in an octahedron spin–orbit coupling usually leaves such an ion with no moment (J = 0). So the real crystal may well have no moments on Ir, and no order of them. In our tests K₂OsBr₆ and Ba₂YIrO₆ kept their moments even with the coupling, though both are really non-magnetic (Warzanowski et al., doi:10.1103/PhysRevB.108.125120, 2023; and Hammerath et al., arXiv:1707.06027, 2017)."]}, "run_times": {"this_property": ["HSE06 single point with band energies (10 atoms, 5×5×5 k-mesh, bands at 5 k-points, spin-polarised): 7.6 min on 32 vCPUs (Intel Xeon).", "PBEsol+U single point, 4 runs (10 atoms, 16 k-points, spin-polarised): 8 to 17 s each on 4 vCPUs (Intel Xeon), summing to 48 s.", "PBEsol+U search for the lowest filling of the orbitals (10 atoms, 16 k-points, spin-polarised, light settings): 91 s on 4 vCPUs (Intel Xeon).", "HSE06 single point with band energies, 4 runs (10 atoms, 5×5×5 k-mesh, spin-polarised): from 41 s (bands at 5 k-points) to 79 s (bands at 14 k-points) on 32 vCPUs (Intel Xeon), summing to 3.5 min.", "Together these used 6.1 vCPU-hours."]}}